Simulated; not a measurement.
{"formula": "FePa2S6", "space_group": "P2_1/c", "property": "refractive index and optical absorption", "method": {"name": "r²SCAN by independent particles, moved to HSE06's gap, without excitons, local fields, phonons or spin–orbit coupling", "program": "dft", "known_error": "We have no test on magnets, and in our tests on 54 other crystals with direct gaps over 1.2 eV, it missed the refractive index measured below the gap by 3% on average."}, "notes": ["Spin–orbit coupling, which is left out, narrows the band gap by an estimated 0.10 eV, and may move the onsets by as much.", "HSE06 can open a false gap in a magnetic chalcogenide, pnictide or intermetallic compound of V, Cr, Fe, Co or Ni that is really a metal, or make a real gap far too wide: in one of our tests three times the measured one.", "The onsets share the error of HSE06's gap. In our tests on 44 magnetic insulators of 3d metals, HSE06 missed the measured gap, mostly an edge of absorption, by 0.7 eV on average, and was usually too wide.", "Coordinates of k are in the reciprocal axes of the conventional cell.", "The remaining notes are on the crystal's structure and ground state.", "Few compounds of Pa have been made, so a missing competing phase is likelier than usual.", "r²SCAN can choose the wrong magnetic order, or give one to a crystal that really has none."], "caution": "Some of these results are doubtful; see the notes after them.", "structure": {"cell": {"a": 6.149, "b": 6.929, "c": 10.55, "beta": 125.49}, "sites": [["Fe", "2a", 0, 0, 0], ["Pa", "4e", 0.1964, 0.1318, 0.7425], ["S", "4e", 0.0976, 0.1801, 0.4391], ["S", "4e", 0.273, 0.6672, 0.4361], ["S", "4e", 0.4023, 0.0359, 0.2559]], "relaxed_in": "r²SCAN", "starting_structure": "a guess, made by putting other elements into another crystal's structure, and relaxing or resizing it with learned potentials"}, "values": {"refractive_index_at_long_wavelengths": 3.64, "electronic_permittivity": 13.2, "refractive_index_at_589_nm": 3.69, "refractive_index_at_589_nm_by_polarisation": {"along b": 3.55, "nearly perpendicular to the bc plane": 3.5, "at 6° from c": 4.01}, "birefringence_at_long_wavelengths": 0.264, "birefringence_at_589_nm": 0.51, "abbe_number": null, "onset_of_direct_absorption_at_1_per_μm_eV": 1.33, "onset_above_band_gap_eV": 0.06, "onset_of_direct_absorption_at_10_per_μm_eV": 1.47, "direct_absorption_at_589_nm_per_μm": 32, "efficiency_of_an_ideal_solar_cell_0.5_μm_thick_by_direct_absorption_percent": 31.4}, "ground_state": {"method": "r²SCAN", "program": "dft", "energy_above_hull_meV_per_atom": 0, "magnetic_order": "antiferromagnetic"}, "notes_on_the_results": {"notes": ["Every transition is moved up by 0.70 eV, which makes the least direct gap 1.30 eV, as in HSE06. The band gap in HSE06 is 1.27 eV, and without phonons nothing is absorbed between the two.", "The transition across r²SCAN's least direct gap, at a point near k = (0.04, 0.12, 0.01), is weak: its Kane energy 2|p|²/m is 0.05 eV, as a mean over polarisations. No transition at that point up to 3.0 eV higher has a mean Kane energy of 1 eV.", "The polarisations' onsets lie close together: their spread, from where one reaches 1 per μm to where all do, is 0.05 eV.", "Up to 8 eV, the mean ε₂, smoothed by 0.1 eV, has peaks of 13 at 1.8 eV and 13 at 2.9 eV.", "Light of 589 nm lies above the direct gap, so the index there is the real part of a complex one, which we haven't tested and which can change fast with the wavelength. The mean index rises by 0.1128 from 656 to 486 nm, for an Abbe number of 23.8, which doesn't count, since the crystal absorbs at or near those wavelengths.", "Sunlight (AM1.5G) offers 36.9 mA/cm² above the band gap of 1.27 eV, of which a film 500 nm thick on a mirror, with no reflection at its front, absorbs 35.2. With only the radiative loss of a perfect absorber with that gap, a film's efficiency would be 31.4%. That is as uncertain as the absorption near the edge.", "The shift exceeds the gap that it corrects, so the strength of the absorption near the edge is uncertain. Where that absorption is strong, the index is uncertain too, even at long wavelengths. In a magnet one shift for all transitions is crude, and those within an ion's own shell, which colour many such crystals, are missing. If p, d or f levels of Pa form a band edge, spin–orbit coupling mixes them, which can brighten a weak or forbidden transition, though not one that parity forbids. r²SCAN misplaces the f levels of Pa, so the transitions from or to them are unreliable.", "The remaining notes are on the crystal's structure and ground state.", "Without a U, the gap in r²SCAN of a compound with moments on an open d shell can be several times too narrow."]}, "run_times": {"this_property": ["HSE06 single point with band energies (18 atoms, 24 k-points, bands at 8 k-points, spin-polarised): 7.6 min on 16 vCPUs (AMD EPYC).", "r²SCAN single point with independent-particle optics, 2 runs (18 atoms, 120 k-points, spin-polarised): 3.1 min (1 k-point for the optics, 84 empty bands) and 30 min (129 empty bands, k·p interpolation between the k-points) on 16 vCPUs.", "Together these used 11 vCPU-hours."]}}